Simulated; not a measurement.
{"formula": "Y4AuC2S", "space_group": "P-6m2", "property": "plasma frequency and Fermi velocity", "method": {"name": "r²SCAN", "program": "The DFT code and BoltzTraP2 26.3.1", "known_error": "In our tests on 28 metals, its plasma frequencies missed the measured ones by 13% in the median and were mostly too high, most of all in the magnets Fe and FeSn, at 1.7 and 2.6 times the measured."}, "notes": ["BoltzTraP2 interpolated the bands from 108 irreducible k-points. The sums over the Fermi surface are at 300 K, without spin–orbit coupling. The plasma frequency is Drude's, unscreened. All electrons are taken to have one mean free path λ, which isn't calculated. Correlations that make electrons heavier are left out."], "structure": {"cell": {"a": 3.707, "c": 13.335}, "sites": [["Y", "2g", 0, 0, 0.3596], ["Y", "2h", "1/3", "2/3", 0.1597], ["Au", "1a", 0, 0, 0], ["C", "2i", "2/3", "1/3", 0.2578], ["S", "1d", "1/3", "2/3", 0.5]], "relaxed_in": "r²SCAN", "starting_structure": "a calculated one from the Open Quantum Materials Database"}, "values": {"plasma_frequency_eV": 2.18, "rms_fermi_velocity_1e5_m_per_s": 3.14, "resistivity_times_mean_free_path_1e-16_ohm_m2": 33.8, "lowest_plasma_frequency_eV": 1.26, "highest_plasma_frequency_eV": 2.52, "resistivity_times_mean_free_path_along_best_axis_1e-16_ohm_m2": 25.8, "resistivity_times_mean_free_path_along_worst_axis_1e-16_ohm_m2": 89.9}, "ground_state": {"method": "r²SCAN", "program": "dft", "energy_above_hull_meV_per_atom": 57, "magnetic_order": "none"}, "notes_on_the_results": {"notes": ["The plasma frequency is 2.52 eV in the ab plane and 1.26 along c, with a root mean square of 2.18. On their own k-mesh, these sums have 0.37 states per eV and atom at the Fermi level.", "The resistivity times λ is 25.8 × 10⁻¹⁶ Ω m² in the ab plane and 89.9 along c, with a harmonic mean of 33.8."]}, "run_times": {"this_property": ["r²SCAN single point with band energies, 2 runs (8 atoms, 363 k-points): 20 s (bands at 63 k-points) and 22 s (bands at 108 k-points) on 4 vCPUs (AMD EPYC).", "r²SCAN single point with band energies (8 atoms, 363 k-points, bands at 320 k-points): 17 s on 16 vCPUs (AMD EPYC).", "BoltzTraP2, band interpolation and Boltzmann transport, 2 runs (8 atoms, 3 bands): 3 s (63 irreducible k-points) and 3 s (108 irreducible k-points) on 4 vCPUs (AMD EPYC).", "Together these used 7.7 vCPU-minutes."]}}